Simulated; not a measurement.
{"formula": "Cs2RhVS4", "space_group": "Fddd", "property": "magnetic ordering temperature, exchange couplings and magnons", "method": {"name": "r²SCAN+rVV10 fit to collinear orders' energies, with a classical Monte Carlo", "program": "The DFT code and UppASD 6.0.2", "known_error": "On insulators in our tests, it came within a quarter of the measured ordering temperature for 8 of 17, and was mostly too high."}, "notes": ["The couplings are from the energies of collinear orders, with the relaxed crystal held. 11 runs were made, in cells of up to 32 atoms. The k-meshes have 24 to 48 points.", "The Curie–Weiss temperature is much rougher than an ordering temperature, and can have the wrong sign where couplings compete.", "A coupling's neighbours are the number of such pairs that an atom of its first site has, on average.", "With the same couplings, quantum spins S would have mean-field and Curie–Weiss temperatures (S + 1)/S times as large as these classical ones.", "The remaining notes are on the crystal's structure and ground state.", "Without a U, the gap in r²SCAN+rVV10 of a compound with moments on an open d shell can be several times too narrow.", "r²SCAN+rVV10 can choose the wrong magnetic order, or give one to a crystal that really has none."], "caution": "Some of these results are doubtful; see the notes after them.", "values": {"neel_temperature_K": 24, "mean_field_temperature_K": 60, "curie_weiss_temperature_K": 11, "model_keeps_the_order": true, "magnon_bandwidth_meV": 25, "fastest_magnon_speed_km_per_s": 7.0, "mean_spins_with_what_they_induce_μB": {"Rh": 2.0}, "chief_couplings": [{"pair": "Rh–Rh", "distance_Å": 5.6, "neighbours": 2, "spins": "parallel", "J_meV": 4.54}, {"pair": "Rh–Rh", "distance_Å": 7.11, "neighbours": 4, "spins": "half opposed", "J_meV": -0.05}, {"pair": "Rh–Rh", "distance_Å": 7.41, "neighbours": 4, "spins": "opposed", "J_meV": -1.58}, {"pair": "Rh–Rh", "distance_Å": 8.14, "neighbours": 4, "spins": "half opposed", "J_meV": 0.08}]}, "structure": {"origin_choice": 2, "cell": {"a": 5.603, "b": 13.711, "c": 24.259}, "sites": [["Cs", "16g", 0.125, 0.125, 0.4475], ["Rh", "8a", 0.125, 0.125, 0.125], ["V", "8b", 0.125, 0.125, 0.625], ["S", "32h", 0.1049, 0.2837, 0.9263]], "relaxed_in": "r²SCAN+rVV10", "starting_structure": "a calculated one from the Alexandria database"}, "ground_state": {"method": "r²SCAN+rVV10", "program": "dft", "energy_above_hull_meV_per_atom": 69, "magnetic_order": "antiferromagnetic"}, "notes_on_the_results": {"notes": ["They are fitted to E = −Σ J e·e over pairs of unit vectors, so a positive J favours parallel spins. There are 4 couplings, out to 8.1 Å, which take in those of longer bonds. The fit misses the energies by 0.01 meV per spin, where those energies span 12 meV per spin.", "All of one atom's couplings add up to: Rh +15.4 meV. In such a sum each counts as positive where it favours this order. In the model, parallel spins lie 6.2 meV per spin above this order, with the structure held.", "In the model this order is stable against every small turn, so no spiral, canting or other order lies lower.", "In one direction its order has next to no stiffness, since its layers or chains are hardly coupled or since couplings cancel, and a lone layer or chain of such spins never quite orders. So the Monte Carlo's figure is only an estimate: the temperature at which the order spreads across the finite sample that was simulated, or across one of its layers. Whether and where the real crystal orders would depend on its anisotropy and on quantum fluctuations, which are left out.", "The magnons are from linear spin-wave theory without anisotropy. The long waves' speed in the slowest direction couldn't be settled.", "The remaining notes are on the crystal's structure and ground state.", "The ground state leaves out spin–orbit coupling, which is strong on Rh, and can change or remove the moments, and with them the order and any gap."]}, "run_times": {"this_property": ["r²SCAN+rVV10 single point, 11 runs (spin-polarised): from 9 s (16 atoms, 48 k-points) to 58 s (32 atoms, 24 k-points) on 16 vCPUs, summing to 6.2 min.", "UppASD, classical Heisenberg Monte Carlo temperature scan with the model's ground state and spin waves (4 spins and 28 couplings per cell, supercells of some thousands of spins): 72 s on 16 vCPUs (AMD EPYC).", "Together these used 2.0 vCPU-hours."]}}